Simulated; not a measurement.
{"formula": "NaCuPaSe4", "space_group": "P2_1/m", "property": "orbital make-up of the electronic states", "method": {"name": "r²SCAN, with Löwdin's projections of the states", "program": "our DFT code", "known_error": "In our tests on 61 crystals, our DFT code and VASP agreed within 0.05 eV on a centre and 1 point on a share nine times in ten, but another choice of orbitals often changes a share by 10 to 60% of itself, and typically moves a centre by 0.1 eV, or by 0.3 for an early metal's d and 0.7 for a metal's p."}, "notes": ["Our DFT code projects the states on free atoms' orbitals, made orthogonal by Löwdin's method, and our own script averages over energy, so counts and shares are approximate.", "A shell's centre is the mean energy of the middle 80% of its filled states, over all its element's atoms, and its marks are the means around their 10% and 90% points. Its count includes its share of the bonds, so a formally empty shell has one too.", "Energies are from the Fermi level, and states are counted down to −12 eV, or −17 for Pa 6d and Se 4p. A shell may have gaps between its marks, so its centre is a mean and needn't be a level. Weight in a distant band can pull a mark far out, and the centre too.", "In reality the 5f states of Pa are much changed by spin–orbit coupling and by correlation, which are left out, so their figures are only a rough guide.", "Densities of states are of both spins, and are converged to about 5%, except beside narrow peaks and in dips. Those at the Fermi level are averaged over about 0.1 eV, so beside a steep edge they take in its tail.", "The rest of the states lies in shells that aren't named, such as most elements' outer s, or in no orbital, as between the atoms. Most metals' empty p shells aren't projected on, so their neighbours' counts and shares take in part of that weight.", "The d shell of Pa is wide enough to take in part of the neighbours' states, so its weight in the filled states and at the Fermi level can be too high.", "These states are calculated without spin–orbit coupling, which would split Se 4p.", "The remaining notes are on the crystal's structure and ground state.", "Few compounds of Pa have been made, so a missing competing phase is likelier than usual."], "values": {"filled_shells": {"Cu 3d": {"electrons_per_atom": 9.6, "centre_eV": -2.82, "lower_mark_eV": -4.1, "upper_mark_eV": -1.3}, "Pa 6d": {"electrons_per_atom": 2.8, "centre_eV": null, "lower_mark_eV": null, "upper_mark_eV": -1.7}, "Pa 5f": {"electrons_per_atom": 1.7, "centre_eV": -1.85, "lower_mark_eV": -3.8, "upper_mark_eV": -0.6}, "Se 4p": {"electrons_per_atom": 4.5, "centre_eV": -3.15, "lower_mark_eV": -5.2, "upper_mark_eV": -1.2}}, "states_at_the_fermi_level_per_eV_per_atom": 0.12, "mean_states_per_eV_per_atom_in_ranges_from_the_fermi_level": {"−1.5 to 0 eV": 0.51, "−0.3 to 0 eV": 0.11, "0 to 0.3 eV": 0.27, "0 to 1.5 eV": 1.34}, "shares_at_the_fermi_level_percent": {"Pa 5f": 51, "Se 4p": 35, "Cu 3d": 6, "Pa 6d": 4, "the rest": 4}, "states_at_the_fermi_level_per_eV_per_atom_of_its_element": {"Cu 3d": 0.056, "Pa 6d": 0.031, "Pa 5f": 0.44, "Se 4p": 0.075}}, "structure": {"cell": {"a": 7, "b": 5.78, "c": 9.152, "beta": 114.08}, "sites": [["Na", "2e", 0.2438, 0.25, 0.0459], ["Cu", "2e", 0.4275, 0.25, 0.6834], ["Pa", "2e", 0.7906, 0.25, 0.5622], ["Se", "2e", 0.345, 0.25, 0.4056], ["Se", "2e", 0.7825, 0.25, 0.8595], ["Se", "4f", 0.1809, 0.5098, 0.7154]], "relaxed_in": "r²SCAN", "starting_structure": "a calculated one from the Alexandria database"}, "ground_state": {"method": "r²SCAN", "program": "our DFT code", "energy_above_hull_meV_per_atom": 21, "magnetic_order": "none"}, "notes_on_the_results": {"notes": ["Part of Pa 6d lies far down, among the s bands, which pull its lower mark down to −13.3 eV, and can pull its centre too, which comes out at −4.92 eV, so neither is given as a value.", "Within 1.5 eV of the Fermi level the density of states, per eV and atom and averaged over about 0.1 eV, is highest (3.05) at +0.60 eV. It stays above half of that from +0.48 to +1.23 eV. Within 1.5 eV of the Fermi level it is lowest (0.10) at −0.25 eV."]}, "run_times": {"this_property": ["Our DFT code, r²SCAN single point with density of states (14 atoms, 180 k-points, 960-point k-mesh for the density of states): 2.4 min on 16 vCPUs (Intel Xeon)."]}}